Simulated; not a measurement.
{"formula": "Hf3Ge2", "space_group": "P4/mbm", "property": "relaxed structure and ground state", "method": {"name": "rVV10", "program": "VASP 6.6.1", "in_general": "The crystal is relaxed with density functional theory in VASP, a plane-wave PAW code, using rVV10, a nonlocal van der Waals functional, with spin. DFT starts from a learned potential's guess (PET-MAD or PET-OMat) where that lies near the starting structure, and from the starting structure too where the guess goes far. A few collinear magnetic orders are tried wherever a moment survives, and the relaxation keeps the starting symmetry unless such an order lowers it. All this is at 0 K, for perfectly ordered crystals, without zero-point energy, spin–orbit coupling or a Hubbard U. VASP gives the energies, forces and stresses, and our own optimiser moves the atoms and the cell, with the stress corrected for the finite cutoff."}, "values": {"volume_Å3_per_atom": 19.27, "density_g_per_cm3": 11.73, "formation_energy_eV_per_atom": -0.603, "band_gap_eV": 0.0, "magnetic_order": "none"}, "structure": {"cell": {"a": 7.209, "c": 3.707}, "sites": [["Hf", "2a", 0, 0, 0], ["Hf", "4h", 0.1694, 0.6694, 0.5], ["Ge", "4g", 0.3682, 0.8682, 0]], "relaxed_in": "rVV10", "starting_structure": "a calculated one from the Materials Project", "before_relaxation": {"space_group": "P4/mbm", "cell": {"a": 7.1, "c": 3.701}, "sites": [["Hf", "2a", 0, 0, 0], ["Hf", "4h", 0.17, 0.67, 0.5], ["Ge", "4g", 0.3695, 0.8695, 0]]}}, "notes_on_the_results": {"notes": ["Relaxed Hf₃Ge₂: space group P4/mbm, 10 atoms in the primitive cell, 19.27 Å³ per atom, 11.73 g/cm³", "Neighbours: Hf1 has 4 Ge at 2.82 Å and 10 Hf (8 at 3.26 and 2 at 3.71 Å). Hf2 has 6 Ge (2 at 2.75 and 4 at 2.87 Å) and 5 Hf (4 at 3.26 and 1 at 3.45 Å). Ge has 1 Ge at 2.69 Å and 8 Hf (2 at 2.75, 2 at 2.82 and 4 at 2.87 Å).", "Formation energy: −0.603 eV per atom, from hcp Hf (space group P6_3/mmc) and Ge (space group Fd-3m).", "Magnetism: no moments. No lower state came from starting with parallel spins.", "Band gap (rVV10): none, so it is a metal. The density of states at the Fermi level, averaged over about 0.1 eV, is 0.71 per eV per atom."]}, "run_times": {"this_calculation": ["VASP, rVV10 single point, 4 runs (10 atoms): from 71 s (24 k-points, spin-polarised, light settings) to 7.5 min (160 k-points, spin-polarised, light settings) on 16 vCPUs, summing to 13 min.", "The learned potential PET-OMat, finite-difference Hessian to precondition DFT's relaxation (10 atoms): 10 s on 4 vCPUs (AMD EPYC).", "VASP, rVV10 relaxation (10 atoms, 108 k-points, 4 steps): 5.0 min on 16 vCPUs (Intel Xeon).", "VASP, rVV10 single point with band energies (10 atoms, 224 k-points, bands at 74 k-points): 7.8 min on 16 vCPUs (Intel Xeon).", "Together these used 7.0 vCPU-hours."]}}